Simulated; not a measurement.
{"formula": "Ti2NbRh3", "space_group": "P4/mmm", "property": "electric field gradients and quadrupole couplings", "method": {"name": "r²SCAN", "program": "dft", "known_error": "In our tests on 74 crystals, 83 quadrupole couplings of various elements lay typically 10% from the measured ones, and within 25% four times in five, though small ones can be far off."}, "notes": ["The gradients are for atoms at rest. Vzz is the tensor's principal value of largest size. A coupling is the size of eQVzz/h, for the isotope's tabulated quadrupole moment Q (Stone, IAEA, INDC(NDS)-0833, 2021). A site's number counts its element's sites in the structure's order."], "caution": "Some of these results are doubtful; see the notes after them.", "values": {"sites": {"Ti": {"Vzz_1e21_V_per_m2": 0.47, "asymmetry": 0.0, "isotope": "49Ti", "quadrupole_coupling_size_MHz": 2.83, "highest_NQR_line_MHz": 0.606}, "Nb": {"Vzz_1e21_V_per_m2": -2.04, "asymmetry": 0.0, "Vzz_axis": "along c", "isotope": "93Nb", "quadrupole_coupling_size_MHz": 15.8, "highest_NQR_line_MHz": 2.63}, "Rh1": {"Vzz_1e21_V_per_m2": 2.32, "asymmetry": 0.0}, "Rh2": {"Vzz_1e21_V_per_m2": 0.88, "asymmetry": 0.0}}}, "structure": {"cell": {"a": 2.939, "c": 10.438}, "sites": [["Ti", "2g", 0, 0, 0.3387], ["Nb", "1a", 0, 0, 0], ["Rh", "1d", 0.5, 0.5, 0.5], ["Rh", "2h", 0.5, 0.5, 0.1884]], "relaxed_in": "r²SCAN", "starting_structure": "a calculated one from the Alexandria database"}, "ground_state": {"method": "r²SCAN", "program": "dft", "energy_above_hull_meV_per_atom": 32, "magnetic_order": "none"}, "notes_on_the_results": {"notes": ["By Löwdin's projections, Nb's d orbitals hold 4.22 electrons, and dxy + dx²−y² − (dxz + dyz)/2 − dz² is +0.16, with z along the axis of Vzz. These counts move charge from anions to cations, so they compare only between sites with like neighbours, and to about 0.03 electron. A positive imbalance makes Vzz more positive, but uneven p orbitals, which aren't counted, often outweigh it.", "At Ti, Rh1 and Rh2, a coarser mesh of k-points may change the gradient by up to a quarter, or by 0.04 × 10²¹ V/m² where it is small."]}, "run_times": {"this_property": ["r²SCAN single point with electric field gradients (6 atoms, 4,410 k-points): 13 s on 16 vCPUs (AMD EPYC).", "r²SCAN single point with electric field gradients (6 atoms, 2,048 k-points): 22 s on 4 vCPUs (AMD EPYC).", "r²SCAN single point (6 atoms, 972 k-points): 18 s on 4 vCPUs (Intel Xeon).", "Together these used 6.1 vCPU-minutes."]}}